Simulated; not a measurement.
{"material": "amorphous Zn₃₈Sn₃₃In₂₉ oxide", "nominal_atomic_percent": {"In": 11.72, "O": 59.6, "Sn": 13.33, "Zn": 15.35}, "how_its_cells_were_made": "The learned potential PET-MAD-S 1.6 cooled 6 melts of about 102 atoms (starting temperature 3400 to 4000 K) at 74 to 89 K/ps, with its pressure corrected to DFT's, to 45% of their starting temperature, and then to 300 K in a few ps. VASP, in r²SCAN+rVV10 without spin, then relaxed each glass's atoms and volume at 0 K. Springs kept the hot anions from pairing. So fast a quench leaves more disorder than a real glass has, and the composition may really crystallise or unmix.", "cell": "Number 2 of 6. One cell's values scatter about the glass's.", "atoms_in_the_cell": {"In": 12, "O": 62, "Sn": 14, "Zn": 16}, "structure": {"method": "A learned potential's quench, last relaxed in r²SCAN+rVV10 by our DFT code.", "cubic_cell_side_angstrom": 10.986, "positions_angstrom": {"In": [[3.66, 5.04, 9.96], [3.35, 6.84, 6.5], [1.86, 3.09, 4.09], [6.62, 8.46, 7.09], [0.32, 3.07, 10.15], [0.52, 6.45, 4.58], [3.82, 3.08, 7.42], [8.76, 0.52, 0.11], [6.67, 3.47, 5.64], [9.03, 6.63, 1.06], [9.65, 6.28, 7.41], [7.32, 1.15, 2.98]], "O": [[10.71, 7.91, 8.27], [3.11, 8.24, 8.12], [1.7, 5.84, 9.68], [5.09, 6.42, 10.04], [5.39, 10.39, 6.73], [3.39, 4.2, 0.99], [6.84, 1.09, 9.89], [5.36, 6.23, 2.23], [0.43, 2.55, 2.52], [10.64, 9.97, 5.79], [4.38, 3.11, 9.47], [5.26, 0.78, 3.34], [0.2, 4.95, 6.2], [10.82, 4.42, 0.65], [3.52, 9.79, 4.41], [7.14, 10.62, 1.2], [2.49, 6.94, 1.39], [8.43, 10.55, 3.84], [4.19, 0.24, 9.14], [0.55, 0.05, 8.31], [9.74, 7.13, 5.48], [10.08, 2.39, 7.26], [9.84, 4.69, 3.86], [0.8, 10.94, 3.7], [2.48, 10.11, 1.79], [1.6, 7.74, 5.9], [5.02, 2.28, 5.97], [7.46, 7.39, 10.97], [7.91, 7.18, 8.24], [8.36, 4.48, 6.65], [6.72, 5.25, 4.34], [3.74, 6.67, 4.33], [6.45, 9.57, 9.13], [6.2, 2.96, 1.54], [8.14, 2.57, 4.46], [10.85, 10.43, 1.12], [2.79, 1.6, 2.92], [2.24, 2.8, 6.11], [4.37, 1.03, 0.69], [4.76, 9.2, 0.74], [10.21, 4.68, 8.8], [8.16, 10.04, 7.08], [7.31, 2.16, 7.42], [1.43, 1.44, 0.0], [1.63, 9.11, 10.49], [8.88, 1.81, 1.78], [8.29, 4.79, 1.55], [1.69, 2.76, 8.59], [0.08, 1.99, 5.04], [7.33, 7.99, 5.15], [7.24, 4.19, 9.51], [5.78, 8.79, 3.16], [4.1, 3.86, 3.56], [9.39, 10.07, 9.75], [9.46, 2.17, 9.99], [10.86, 7.33, 0.56], [2.4, 0.03, 6.35], [1.6, 5.07, 3.43], [3.2, 5.08, 7.64], [0.81, 8.23, 3.41], [8.59, 7.57, 2.81], [5.35, 7.01, 6.39]], "Sn": [[1.53, 9.55, 4.94], [6.8, 0.32, 7.9], [4.32, 10.04, 2.58], [0.94, 1.44, 6.97], [1.47, 7.77, 9.11], [9.8, 3.49, 5.53], [3.41, 5.59, 2.63], [1.21, 0.77, 1.94], [5.53, 10.65, 10.64], [1.13, 8.63, 1.47], [5.7, 7.11, 4.31], [8.69, 3.29, 8.48], [4.32, 2.52, 2.07], [9.75, 3.57, 2.14]], "Zn": [[1.12, 5.77, 0.66], [4.36, 0.44, 5.31], [5.53, 7.43, 0.65], [1.21, 4.58, 7.8], [8.46, 6.28, 4.28], [3.16, 1.56, 10.11], [6.18, 2.91, 10.47], [0.42, 10.65, 10.17], [10.06, 0.4, 4.38], [7.63, 9.19, 2.57], [6.57, 4.7, 2.39], [10.07, 9.84, 7.74], [8.2, 8.62, 9.67], [8.99, 9.02, 5.15], [6.88, 6.06, 9.47], [3.53, 10.11, 7.76]]}}, "density": {"method": "The volume that VASP's r²SCAN+rVV10 gave after the learned potential's quench.", "known_error": "It was 4% from the measured density (root mean square) in 45 oxide glasses and dense films.", "g_per_cm3": 6.36}, "thermal_conductivity": {"method": "Calculated by the harmonic theory of Allen and Feldman, in r²SCAN+rVV10 without spin, by our plane-wave PAW DFT code. That relaxed the cell's atoms again at its volume, to 0.003 eV/Å, and found its force constants by perturbation theory, at 500 eV and Γ. They were interpolated to 4×4×4 wavevectors, with the long-ranged forces of the Born charges. A mode's diffusivity sums its couplings to the others by the heat flux, and we gave that sum's delta function a Gaussian's standard deviation of 0.95 meV, which is four spacings of the lower half of the modes. The modes have Bose–Einstein statistics, and the structure is frozen at every temperature. Anharmonicity, the long free paths of sound waves, any electrons' heat and a film's interfaces are left out.", "known_error": "It usually reads low, and it failed its check on films. For about 55 bulk oxide glasses at room temperature, it gave a median 0.8 of the measured value, and 0.65 to 1.1 for eight in ten. About a quarter of those were measured as diffusivities, which we multiplied by our own heat capacities. For 19 oxide and nitride films the median was 0.8 too, but that range was 0.5 to 1.6, and it predicted the changes between one laboratory's films no better than assuming none. In–Zn and In–Ga–Zn oxides read 0.45 to 0.75, and no oxide of Hf or Zr could be checked. Other temperatures are nearly unchecked, and the cold values can be much lower still, as Si₃N₄'s was at 100 K.", "at_300_k_w_per_m_k": 0.774, "along_x_y_and_z_at_300_k_w_per_m_k": [0.763, 0.795, 0.764], "by_temperature_w_per_m_k": {"100 K": 0.445, "150 K": 0.579, "200 K": 0.67, "250 K": 0.731, "300 K": 0.774, "400 K": 0.825, "500 K": 0.853, "600 K": 0.869}}, "dielectric_response": {"method": "Perturbation theory in r²SCAN+rVV10 by our DFT code, on a shifted 2×2×2 mesh, with the ions' part from the harmonic modes at Γ. One soft mode can dominate that part in a cell.", "known_error": "These weren't themselves checked against measurements. In 356 oxide cells both constants were a median 2% above those of a method in VASP, whose static constant erred by about 25% against measured oxides. That one was 1.6 to 1.8 times too high for five of nine films with much La or Zr, and only 0.4 to 0.6 of the four highest measured constants, those of Nb₂O₅, SrTa₂O₆, LaLuO₃ and a bismuth borate.", "electronic_dielectric_constant": 4.42, "static_dielectric_constant": 14.8, "mean_born_charges_e": {"In": 3.25, "O": -2.09, "Sn": 3.98, "Zn": 2.18}}, "run_times": ["r²SCAN+rVV10 relaxation, perturbation theory with a field and Allen–Feldman sums in our DFT code (104 atoms): 706 s on 16 vCPUs (AMD EPYC)."]}